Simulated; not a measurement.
{"formula": "InP", "space_group": "F-43m", "property": "a dopant's or impurity's charge states, levels and formation energy", "of": {"defect": "Rh on In's site"}, "series": ["Guests on In's site in InP (F-43m)", "Rh on In's site in different crystals"], "results": {"r²SCAN+rVV10": {"method": {"name": "r²SCAN+rVV10 supercell at one k-point, searched from several starting structures in PBEsol, with more supplied afterwards, corrected for its size, and set against HSE06's band edges, with the energies of the states that are stable or nearly so from a larger supercell of 128 atoms at four k-points", "program": "VASP 6.6.1 for the supercells and the alignment of the band edges, and our DFT code for the host's permittivities, gap in HSE06 and competing phases, with our own scripts for the search, the relaxations and the size correction", "known_error": "As it's run here, against 33 measured levels of 4d and 5d metals on a site (21 in Si or Ge), this method was 0.18 eV off on average, or 14% of the gap (35% at worst), and mostly too high, where guessing mid-gap is 26% off. Any that it didn't find in the gap (5) count as at its edge. That passed our mark. The tests of the method as it's run here weren't blind: the calculation, and our rules for which values count, were refined after results on those cases had been seen, though nothing was fitted to them. Formation energies were checked only for 8 interstitial 3d metals in Si, and were 0.43 eV (16%) from measured ones on average, and mostly too low.", "formation_energies": "They are VASP's, all raised by 0.02 eV, which is our DFT code's difference from it on single points at a charge of 0, each with its own elements. That is because VASP's PAW files here are lighter."}, "values": {"host_band_gap_in_HSE06_eV": 1.42, "stable_charges": [2, 1, 0, -1], "transition_levels": [{"charges": "+2/+1", "above_valence_band_eV": 0.19, "below_conduction_band_eV": 1.22}, {"charges": "+1/0", "above_valence_band_eV": 0.66, "below_conduction_band_eV": 0.75}, {"charges": "0/-1", "above_valence_band_eV": 0.79, "below_conduction_band_eV": 0.62}], "formation_energy_with_fermi_level_at_valence_band_top_eV": {"+2": 1.97, "+1": 2.17, "0": 2.83, "-1": 3.62, "-2": 5.27, "-3": 7.38}, "formation_energy_with_fermi_level_in_mid_gap_eV": 2.83, "growth_for_these_energies": {"favours_the_defect": "most", "chemical_potentials_from_elements_at_0_K_eV": {"Rh": -1.11, "In": -0.14}, "in_equilibrium_with": ["solid RhIn₃ from the Materials Project", "solid RhP₂ from the Materials Project"]}, "unpaired_electrons": {"+2": 0, "+1": 1, "0": null, "-1": 3}, "capture_of_a_carrier": {"check_of_the_relaxation_energy": {"method": "r²SCAN+rVV10 in VASP, on its own structures, corrected for each cell's size", "in_the_first_supercell_at_one_k_point_eV": 0.23, "in_128_atoms_with_four_k_points_eV": 0.05, "note": "With those four the defect's level is a partly filled band, which can hide a real Jahn–Teller distortion, so that cell's value may itself be too low."}, "doubt": "In r²SCAN+rVV10 a larger supercell with four k-points makes the relaxation energy 78% lower. With those four the defect's level is a partly filled band, which can hide a real Jahn–Teller distortion, so that cell's value may itself be too low. Neither cell's value is known to be right. This capture's own is the first cell's, so it and the distance, Huang–Rhys factor, barrier and emission that go with it can't be trusted. The zero-phonon line doesn't depend on it.", "charge_before": 1, "captures": "electron", "zero_phonon_line_eV": 0.75, "relaxation_energy_eV": 0.23, "mean_phonon_energy_meV": 23, "huang_rhys_factor": null, "classical_barrier_to_nonradiative_capture_eV": null, "emission_peak_if_radiative_eV": null, "emission_width_at_300_K_eV": null}}, "bader_charges": {"method": "Bader's partition of r²SCAN+rVV10's density in our DFT code, on VASP's structures and spins, in units of e. They are usually much smaller than formal charges.", "by_the_cell's_charge": {"+2": {"guest": 0.05, "atom_that_it_replaces": 0.97, "nearest_neighbours": [{"element": "P", "count": 4, "mean_charge": -0.6, "in_the_perfect_crystal": -0.97}]}, "+1": {"guest": 0.05, "atom_that_it_replaces": 0.97, "nearest_neighbours": [{"element": "P", "count": 4, "mean_charge": -0.65, "in_the_perfect_crystal": -0.97}]}, "0": {"guest": 0.0, "atom_that_it_replaces": 0.97, "nearest_neighbours": [{"element": "P", "count": 4, "mean_charge": -0.67, "in_the_perfect_crystal": -0.97}]}, "−1": {"guest": 0.1, "atom_that_it_replaces": 0.97, "nearest_neighbours": [{"element": "P", "count": 4, "mean_charge": -0.78, "in_the_perfect_crystal": -0.97}]}}}, "second_code": {"method": "Our DFT code repeated the stable states in r²SCAN+rVV10 as single points on VASP's structures and spins, with its own PAW files and its own energies of the elements. It then searched each for a lower electronic state, with the spin free and the atoms held. The structures, the band edges, any change in a larger supercell and any hydrogen-like estimate are taken from the first calculation, so those aren't checked.", "levels_above_valence_band": {"(+2/+1)": {"VASP_eV": 0.19, "dft_eV": 0.2, "difference_as_percent_of_the_gap": 0.4}, "(+1/0)": {"VASP_eV": 0.66, "dft_eV": 0.67, "difference_as_percent_of_the_gap": 0.4}, "(0/−1)": {"VASP_eV": 0.79, "dft_eV": 0.78, "difference_as_percent_of_the_gap": -0.6}}, "formation_energy_from_the_elements_in_mid_gap": {"VASP_eV": 1.84, "dft_eV": 1.86, "difference_as_percent": 1.0}, "search_by_charge": {"+2": "It found no state more than 0.05 eV lower.", "+1": "It found no state more than 0.05 eV lower.", "0": "It found no state more than 0.05 eV lower.", "−1": "It found no state more than 0.05 eV lower."}}, "g0w0": {"method": "Our DFT code ran G₀W₀ from r²SCAN, without spin–orbit coupling, on the host's own cell, with a k-mesh of 4×4×4, and on the defect's closed shells, with the supercell's 54 sites and one k-point. A closed shell's quasiparticle gives the level with the atoms held, and our own code corrects that for the cell's size, taking its charge as a point. VASP's energy of the relaxation that follows is added where an electron leaves, and subtracted where one arrives. A level that takes several electrons at once is the mean of its steps. These levels weren't converged in the cell's size or checked against measurements, and a d or f level can depend strongly on the functional from which G₀W₀ starts.", "host's_gap_eV": 1.41, "levels": {"(+2/+1)": {"r²SCAN+rVV10's_level_as_percent_of_HSE06's_gap": 14, "G₀W₀'s_level_above_its_valence_band_eV": 0.21, "as_percent_of_its_gap": 15, "steps": [{"from_charge": 2, "to_charge": 1, "G₀W₀'s_level_with_the_atoms_held_eV": 0.17, "r²SCAN+rVV10's_relaxation_energy_eV": 0.18, "change_in_a_larger_supercell_eV": 0.21}]}, "(+1/0)": {"r²SCAN+rVV10's_level_as_percent_of_HSE06's_gap": 47, "G₀W₀'s_level_above_its_valence_band_eV": 0.77, "as_percent_of_its_gap": 55, "steps": [{"from_charge": 0, "to_charge": 1, "G₀W₀'s_level_with_the_atoms_held_eV": 0.31, "r²SCAN+rVV10's_relaxation_energy_eV": 0.21, "change_in_a_larger_supercell_eV": 0.25}]}}}}, "HSE06": {"method": {"name": "HSE06 supercell at one k-point, with the atoms relaxed from where r²SCAN+rVV10 left them after a search in PBEsol, and also from where the other hybrid did, and from the structures that were supplied afterwards, and corrected for its size, with r²SCAN+rVV10's changes of energy in a larger supercell of 128 atoms at four k-points", "program": "Our DFT code, after the semilocal runs in VASP 6.6.1, with our own scripts for the search, the relaxations and the size correction", "known_error": "As it's run here, against 33 measured levels of 4d and 5d metals on a site (21 in Si or Ge), this method was 0.12 eV off on average, or 10% of the gap (32% at worst), and mostly too high, where guessing mid-gap is 26% off. Any that it didn't find in the gap (6) count as at its edge. That passed our mark. The tests of the method as it's run here weren't blind: the calculation, and our rules for which values count, were refined after results on those cases had been seen, though nothing was fitted to them."}, "values": {"host_band_gap_eV": 1.41, "stable_charges": [2, 1, 0, -1], "transition_levels": [{"charges": "+2/+1", "above_valence_band_eV": 0.08, "below_conduction_band_eV": 1.33}, {"charges": "+1/0", "above_valence_band_eV": 0.56, "below_conduction_band_eV": 0.86}, {"charges": "0/-1", "above_valence_band_eV": 0.63, "below_conduction_band_eV": 0.78}], "capture_of_a_carrier": {"check_of_the_relaxation_energy": {"method": "r²SCAN+rVV10 in VASP, on its own structures, corrected for each cell's size", "in_the_first_supercell_at_one_k_point_eV": 0.23, "in_128_atoms_with_four_k_points_eV": 0.05, "note": "With those four the defect's level is a partly filled band, which can hide a real Jahn–Teller distortion, so that cell's value may itself be too low."}, "doubt": "In r²SCAN+rVV10 a larger supercell with four k-points makes the relaxation energy 78% lower. With those four the defect's level is a partly filled band, which can hide a real Jahn–Teller distortion, so that cell's value may itself be too low. Neither cell's value is known to be right. This capture's own is the first cell's, so it and the distance, Huang–Rhys factor, barrier and emission that go with it can't be trusted. The zero-phonon line doesn't depend on it.", "charge_before": 1, "captures": "electron", "zero_phonon_line_eV": 0.86, "mean_phonon_energy_meV": 24, "huang_rhys_factor": null, "classical_barrier_to_nonradiative_capture_eV": null, "emission_peak_if_radiative_eV": null, "emission_width_at_300_K_eV": null}}}, "DD-RSH-CAM": {"method": {"name": "DD-RSH-CAM supercell at one k-point, with the atoms relaxed from where r²SCAN+rVV10 left them after a search in PBEsol, and from the structures that were supplied afterwards, and corrected for its size, with r²SCAN+rVV10's changes of energy in a larger supercell of 128 atoms at four k-points", "program": "Our DFT code, after the semilocal runs in VASP 6.6.1, with our own scripts for the search, the relaxations and the size correction", "known_error": "As it's run here, against 31 measured levels of 4d and 5d metals on a site (21 in Si or Ge), this method was 0.17 eV off on average, or 13% of the gap (32% at worst), and mostly too high, where guessing mid-gap is 25% off. Any that it didn't find in the gap (6) count as at its edge. That passed our mark. It gave no value for 2 more. The tests of the method as it's run here weren't blind: the calculation, and our rules for which values count, were refined after results on those cases had been seen, though nothing was fitted to them."}, "values": {"host_band_gap_eV": 1.45, "stable_charges": [2, 1, -1], "further_charges_may_be_stable": true, "transition_levels": [{"charges": "+2/+1", "above_valence_band_eV": 0.11, "below_conduction_band_eV": 1.35}, {"charges": "+1/-1", "above_valence_band_eV": 0.55, "below_conduction_band_eV": 0.9}]}}}, "formation_energy_from_the_elements_in_mid_gap": {"about": "The guest comes from its element at 0 K, and any atom that it replaces returns to its own, so no compound limits their chemical potentials. The Fermi level is in the middle of HSE06's gap, and each method has its own lowest charge there. The elements have r²SCAN's structures and magnetic orders in each method, but for weak moments and moves worth under 0.05 eV, and any change that r²SCAN found in a larger supercell is added in each. Unless it's noted otherwise, the r²SCAN and rev-vdW-DF2 values are VASP's, shifted by our DFT code's difference from it on single points in r²SCAN. The HSE06 value comes from the same code and supercells as its levels, with no dispersion forces. The rev-vdW-DF2 value comes from single points in VASP on r²SCAN's structures and spins, at each charge within 0.5 eV of the lowest in r²SCAN. HSE06's and rev-vdW-DF2's formation energies haven't been checked against measurements. The charge in mid-gap is 0 in r²SCAN+rVV10, −1 in HSE06, 0 in rev-vdW-DF2. HSE06's value rests on elemental Rh, and a hybrid is poorly suited to a metal with partly filled d bands.", "r²SCAN+rVV10": {"program": "VASP, shifted towards our DFT code", "charge": 0, "energy_eV": 1.86}, "HSE06": {"program": "our DFT code", "charge": -1, "energy_eV": 1.52, "by_charge_with_fermi_level_at_valence_band_top_eV": {"+2": 0.95, "+1": 1.03, "0": 1.59, "−1": 2.23}}, "rev-vdW-DF2": {"program": "VASP, shifted towards our DFT code", "charge": 0, "energy_eV": 1.38}, "agreement": {"on_the_sign": "they agree", "spread_eV": 0.48, "spread_as_percent_of_the_mean_size": 30}}, "explaining_quantities": {"about": "These are for the first supercell, and the charges that came out stable, except those whose energy is only an estimate. Each functional relaxes from the last one's structure, and stops once it's predicted to gain under 8 meV more (16 in r²SCAN, after its first step), so distances may be a few hundredths of an Å off its own minimum, or still the last one's. One k-point can split bonds that should be equal, by as much as 6% for a soft centre in a narrow gap, and so a splitting of that size doesn't show a real distortion. A guest's move off its site may be false too. Orbitals are Kohn–Sham ones at the supercell's one k-point, which misses the band edges, and count from that functional's own valence-band top with no correction for the cell's charge, so they aren't transition levels. The nearest atoms needn't all be bonded.", "host_band_edges_on_r²SCAN+rVV10's_structure_with_the_mean_potentials_aligned": {"r²SCAN+rVV10": {"valence_band_top_eV": 0.0, "conduction_band_bottom_eV": 1.06}, "HSE06": {"valence_band_top_eV": -0.24, "conduction_band_bottom_eV": 1.18}}, "host_static_permittivity_in_r²SCAN_principal_values": [12.5, 12.5, 12.5], "r²SCAN+rVV10": {"moments_and_shares": "within VASP's atomic spheres", "nearest_atoms_of_the_replaced_atom_Å": {"P": [2.54, 2.55, 2.55, 2.55]}, "by_charge": {"+2": {"nearest_atoms_Å": {"P": [2.29, 2.29, 2.3, 2.3]}, "guest_off_its_site_Å": 0.07, "largest_move_of_a_host_atom_Å": 0.3, "the_cell's_moment_μB": 0, "highest_filled_orbital": {"eV": -0.29, "percent_on_the_guest": 7}, "lowest_empty_orbital": {"eV": 0.2, "percent_on_the_guest": 43}}, "+1": {"nearest_atoms_Å": {"P": [2.3, 2.3, 2.3, 2.31]}, "guest_off_its_site_Å": 0.02, "largest_move_of_a_host_atom_Å": 0.26, "the_cell's_moment_μB": 1, "moment_on_the_guest_μB": 0.39, "highest_filled_orbital": {"eV": -0.04, "percent_on_the_guest": 40}, "lowest_empty_orbital": {"eV": 0.44, "percent_on_the_guest": 48}}, "0": {"is_settled": false, "nearest_atoms_Å": {"P": [2.29, 2.3, 2.3, 2.3]}, "guest_off_its_site_Å": 0.18, "largest_move_of_a_host_atom_Å": 0.36, "the_cell's_moment_μB": 0, "highest_filled_orbital": {"eV": 0.15, "percent_on_the_guest": 45}, "lowest_empty_orbital": {"eV": 0.87, "percent_on_the_guest": 47}}, "-1": {"nearest_atoms_Å": {"P": [2.36, 2.36, 2.36, 2.36]}, "guest_off_its_site_Å": 0.04, "largest_move_of_a_host_atom_Å": 0.21, "the_cell's_moment_μB": 3, "moment_on_the_guest_μB": 1.35, "highest_filled_orbital": {"eV": 0.63, "percent_on_the_guest": 40}, "lowest_empty_orbital": {"eV": 0.99, "percent_on_the_guest": 58}}}}, "HSE06": {"moments_and_shares": "Hirshfeld's and Voronoi's, in our DFT code", "nearest_atoms_of_the_replaced_atom_Å": {"P": [2.54, 2.55, 2.55, 2.55]}, "by_charge": {"+2": {"no_atom_moved_in_this_functional": true, "nearest_atoms_Å": {"P": [2.29, 2.29, 2.3, 2.3]}, "guest_off_its_site_Å": 0.07, "largest_move_of_a_host_atom_Å": 0.3, "the_cell's_moment_μB": 0, "highest_filled_orbital": {"eV": -0.32, "percent_on_the_guest": 3}, "lowest_empty_orbital": {"eV": 0.58, "percent_on_the_guest": 28}}, "+1": {"no_atom_moved_in_this_functional": true, "nearest_atoms_Å": {"P": [2.3, 2.3, 2.3, 2.31]}, "guest_off_its_site_Å": 0.02, "largest_move_of_a_host_atom_Å": 0.26, "the_cell's_moment_μB": 1, "moment_on_the_guest_μB": 0.43, "highest_filled_orbital": {"eV": -0.15, "percent_on_the_guest": 21}, "lowest_empty_orbital": {"eV": 0.88, "percent_on_the_guest": 32}}, "0": {"nearest_atoms_Å": {"P": [2.3, 2.31, 2.31, 2.31]}, "guest_off_its_site_Å": 0.21, "largest_move_of_a_host_atom_Å": 0.37, "the_cell's_moment_μB": 0, "highest_filled_orbital": {"eV": -0.01, "percent_on_the_guest": 25}, "lowest_empty_orbital": {"eV": 1.33, "percent_on_the_guest": 31}}, "-1": {"nearest_atoms_Å": {"P": [2.37, 2.37, 2.38, 2.38]}, "guest_off_its_site_Å": 0.04, "largest_move_of_a_host_atom_Å": 0.2, "the_cell's_moment_μB": 3, "moment_on_the_guest_μB": 1.55, "highest_filled_orbital": {"eV": 0.48, "percent_on_the_guest": 22}, "lowest_empty_orbital": {"eV": 1.62, "percent_on_the_guest": 40}}}}, "DD-RSH-CAM": {"moments_and_shares": "Hirshfeld's and Voronoi's, in our DFT code", "nearest_atoms_of_the_replaced_atom_Å": {"P": [2.54, 2.55, 2.55, 2.55]}, "by_charge": {"+2": {"nearest_atoms_Å": {"P": [2.27, 2.28, 2.29, 2.29]}, "guest_off_its_site_Å": 0.07, "largest_move_of_a_host_atom_Å": 0.32, "the_cell's_moment_μB": 0, "highest_filled_orbital": {"eV": -0.32, "percent_on_the_guest": 3}, "lowest_empty_orbital": {"eV": 0.74, "percent_on_the_guest": 27}}, "+1": {"no_atom_moved_in_this_functional": true, "nearest_atoms_Å": {"P": [2.3, 2.3, 2.3, 2.31]}, "guest_off_its_site_Å": 0.02, "largest_move_of_a_host_atom_Å": 0.26, "the_cell's_moment_μB": 1, "moment_on_the_guest_μB": 0.52, "highest_filled_orbital": {"eV": -0.2, "percent_on_the_guest": 17}, "lowest_empty_orbital": {"eV": 1.02, "percent_on_the_guest": 27}}, "-1": {"nearest_atoms_Å": {"P": [2.39, 2.39, 2.39, 2.39]}, "guest_off_its_site_Å": 0.05, "largest_move_of_a_host_atom_Å": 0.19, "the_cell's_moment_μB": 3, "moment_on_the_guest_μB": 1.75, "highest_filled_orbital": {"eV": 0.35, "percent_on_the_guest": 16}, "lowest_empty_orbital": {"eV": 1.92, "percent_on_the_guest": 40}}}}}, "structure": {"host": {"relaxed_in": "r²SCAN+rVV10", "relaxed_by": "our DFT code", "cell": {"a": 5.886}, "sites": [["In", "4a", 0, 0, 0], ["P", "4c", 0.25, 0.25, 0.25]], "starting_structure": "a measured one from the Crystallography Open Database"}, "defect_in_r²SCAN+rVV10": {"supercell_vectors_Å": [[-8.829, 0.0, 8.829], [0.0, 8.829, 8.829], [-8.829, 8.829, 0.0]], "the_16_nearest_atoms_from_the_guest_by_charge_Å": {"+2": [["P", -1.3, 1.37, -1.29], ["P", 1.29, 1.38, 1.29], ["P", 1.35, -1.27, -1.36], ["P", -1.36, -1.27, 1.35], ["In", 0.02, -2.87, 2.94], ["In", 2.94, -2.87, 0.03], ["In", -0.04, -2.86, -2.95], ["In", -2.95, -2.87, -0.04], ["In", 2.92, 0.04, 2.92], ["In", -2.93, 0.04, -2.93], ["In", -2.96, 0.11, 2.95], ["In", 2.95, 0.11, -2.96], ["In", -0.06, 3.0, 2.92], ["In", 2.92, 3.0, -0.06], ["In", 0.05, 2.99, -2.93], ["In", -2.93, 2.99, 0.05]], "+1": [["P", 1.37, 1.24, 1.37], ["P", -1.32, -1.33, 1.33], ["P", 1.33, -1.33, -1.33], ["P", -1.37, 1.26, -1.37], ["In", 2.92, 2.88, -0.02], ["In", -0.01, 2.88, 2.93], ["In", -2.93, 2.88, 0.0], ["In", 0.0, 2.88, -2.94], ["In", -2.92, -2.91, -0.03], ["In", 2.93, -2.91, 0.02], ["In", -0.02, -2.91, -2.93], ["In", 0.02, -2.91, 2.93], ["In", -2.93, 0.03, 2.93], ["In", 2.93, 0.03, -2.94], ["In", 2.96, -0.03, 2.96], ["In", -2.96, -0.03, -2.96]], "0, not settled": [["P", 1.44, 1.03, 1.45], ["P", -1.27, -1.43, 1.28], ["P", 1.27, -1.43, -1.28], ["P", -1.44, 1.05, -1.46], ["In", 2.92, 2.69, 0.03], ["In", 0.03, 2.7, 2.92], ["In", -2.93, 2.7, -0.05], ["In", -0.05, 2.7, -2.94], ["In", -2.9, -0.14, 2.9], ["In", 2.89, -0.14, -2.91], ["In", -2.89, -3.02, -0.02], ["In", 2.89, -3.02, 0.01], ["In", -0.01, -3.02, -2.9], ["In", 0.01, -3.03, 2.9], ["In", 3.0, -0.2, 3.0], ["In", -3.0, -0.18, -3.01]], "-1": [["P", -1.35, 1.39, -1.35], ["P", 1.35, 1.39, 1.35], ["P", -1.38, -1.33, 1.37], ["P", 1.38, -1.34, -1.38], ["In", 2.9, -2.87, -0.03], ["In", -0.04, -2.87, 2.9], ["In", -2.91, -2.87, 0.03], ["In", 0.03, -2.87, -2.91], ["In", 2.89, 0.08, 2.9], ["In", -2.9, 0.08, -2.9], ["In", -2.91, 0.02, 2.91], ["In", 2.91, 0.02, -2.91], ["In", 0.02, 2.94, 2.9], ["In", -0.04, 2.93, -2.9], ["In", 2.9, 2.94, 0.02], ["In", -2.9, 2.93, -0.03]]}}}, "notes": {"on all the methods": ["Charges from +2 to −4 were calculated, in a supercell of 54 atoms whose images lie 12.5 Å apart. There, at one mean-value k-point, away from Γ, VASP relaxed 48 defect structures with PBEsol, and then, with r²SCAN+rVV10, the best at each charge that the defect held. A relaxation stops, often at its first step in the second functional, once it is predicted to gain under 4 meV more in the first or 8 meV in the second (16 after its first step), and that gain is counted. One that runs out of steps may have up to 50 meV left. The size correction (after Kumagai and Oba) uses a static permittivity of 12.5. Of the structures in PBEsol, 20 began from random distortions, at charges of +2, +1, 0, −1 and −2. Where PBEsol left other forms near the best there, the lowest few were relaxed in r²SCAN+rVV10 too. That stage found no clearly lower state that is counted. After all that, one more structure was supplied, since other runs of ours suggested a lower state or a further stable charge. At −1 there was one from a separate search of ours for the same defect, in r²SCAN and HSE06, whose moves of the atoms were copied from a wider supercell. That one was relaxed in r²SCAN+rVV10 in the first supercell and, if it was sound there, in the larger one, which decides. That lowered r²SCAN+rVV10's own state by 0.15 eV at −1. No such find was supplied at other charges, whose changes in the larger supercell stay as they were.", "An electron that might trap itself beside it wasn't sought.", "Only the nearest neighbours are listed, so longer bonds may be left out.", "Every value leaves out spin–orbit coupling, which in r²SCAN+rVV10 narrows the host's gap by 0.03 eV (3%).", "The host was relaxed with its symmetry kept. On a coarser k-mesh that both codes took, VASP's gap with the supercell's PAW files differs from our DFT code's in HSE06 by −0.004 eV (−0.2%), and in DD-RSH-CAM by −0.016 eV (−1.1%).", "DD-RSH-CAM's share of exact exchange comes from the electronic permittivity in r²SCAN, and wasn't made self-consistent. Fitted to the screening in the random-phase approximation on r²SCAN's bands, its inverse range is 1.20 Å⁻¹.", "The search can still miss a lower structure. In 91 settled defects of a random sample, twelve further random starting structures at each charge that they held lowered the least energy at some Fermi level by over 0.1 eV in 11, in r²SCAN's first supercell. The median of those falls was 0.4 eV (17% of the gap), and the largest 1.9 eV. Counting unstable charges too, 27 of 424 states fell by over 0.1 eV. This record's values include no such further random structures.", "To scale any error here, 0.1 eV is 7.1% of this crystal's gap in HSE06. The tests and other runs of ours that the methods' notes cite mostly used earlier builds of the programs."], "on r²SCAN+rVV10": ["Aligned by the mean electrostatic potential, HSE06's valence-band top lies 0.24 eV below r²SCAN+rVV10's, and its conduction-band bottom 0.12 eV above r²SCAN+rVV10's, whose gap is 1.06 eV with the supercell's settings. Unless it is said below, a deep level stays put while those edges move, so its depth changes by that edge's shift.", "With r²SCAN+rVV10, VASP also relaxed the states that are stable or nearly so in a larger supercell, of 128 atoms whose images lie 16.6 Å apart, and corrected them likewise. That changed their energies by −0.09 eV at +2, +0.11 eV at +1, +0.25 eV at +1 with the hole trapped, +0.37 eV at 0, −0.02 eV at −1 and +0.19 eV at −2. In that cell they and the perfect crystal were last relaxed with four k-points in place of one, which by itself changed their energies by up to 0.23 eV, except that a state with a trapped or a widely spread carrier kept one, and takes that change from a state without it. The results include those changes, while the structures and the relaxation that follows a capture are the first cell's. Any other charge takes the change of the nearest one that was repeated without a trapped carrier. Counting from the valence-band top, the first cell alone gave (+1/0) at 0.41 eV; (0/−1) at 1.18 eV. A still larger cell might move (+2/+1), (+1/0), (0/−1) and the formation energy by up to as much again, either way.", "At a charge of 0, it has 4 P at 2.30 Å, where In had 4 P at 2.55 Å. At a charge of −1, with three unpaired electrons and 64% of the atoms' spin on one Rh, it has 4 P at 2.36 Å, where In had 4 P at 2.55 Å. At a charge of +1, with one unpaired electron and 57% of the atoms' spin on one Rh, it has 4 P at 2.30 Å, where In had 4 P at 2.55 Å. At a charge of +2, it has 4 P at 2.29 Å, where In had 4 P at 2.55 Å.", "At a charge of +1 the defect can capture an electron from the conduction-band bottom, which frees 0.75 eV. The atoms then move, by 3.1 amu^½ Å in mass-weighted distance, and give 0.23 eV to phonons. Of that relaxation, 0.04 eV is the correction for the cell's size, mostly for the ions' polarisation beyond it. The motion and its forces are only those within the cell. By the forces that set off that motion, the phonons' mean energy is 23 meV. Any error in HSE06's gap passes into these energies. This isn't the light of a transition within Rh's own d or f shells, which wasn't calculated. In our tests of an earlier version of this method in GaN, emission peaks were 0.15 to 0.9 eV too low, or 4 to 26% of its gap. In r²SCAN+rVV10 a larger supercell with four k-points makes the relaxation energy 78% lower. With those four the defect's level is a partly filled band, which can hide a real Jahn–Teller distortion, so that cell's value may itself be too low. Neither cell's value is known to be right. This capture's own is the first cell's, so it and the distance, Huang–Rhys factor, barrier and emission that go with it can't be trusted. The zero-phonon line doesn't depend on it.", "Where Rh has a partly filled d or f shell, its levels are less sure, since r²SCAN misplaces such a shell. The spin isn't settled, since in the first supercell, with two unpaired electrons the charge of 0 lies only about 0.12 eV higher than with none. That near the valence-band top, and at so high a charge, (+2/+1) may not lie in the gap at all, given the error of the correction for the cell's size.", "With the Fermi level at the valence-band top, the formation energy is 9.98 eV at a charge of −4. By these runs that charge is never stable, and in a larger cell the defect may not keep it.", "The level (+2/+1) lies inside r²SCAN's own valence band, and would leave the gap if it moved with that edge to HSE06's. The charge 0 is stable by only 0.06 eV, which is within this method's error, so it may not be stable at all.", "The chemical potentials rest on energies at 0 K in r²SCAN+rVV10, by our DFT code, of the elements, the host and any competing phases, each relaxed within its symmetry and searched for lower magnetic states in small cells. Those phases were picked from lists of known and predicted crystals by earlier calculations and learned potentials' estimates, so one may have been missed. Unmeasured cells that seem to be only the host with a little of the guest weren't counted."], "on HSE06": ["Our DFT code then relaxed the perfect cell and 13 of the defect's structures in HSE06, on the same lattice but without dispersion forces. The perfect cell's atoms hardly moved. The valence-band top is the perfect cell's highest level, moved by HSE06's step from its k-point to the true top, and the gap of 1.4 eV is HSE06's by our DFT code.", "At each structure's end our DFT code searched for a lower electronic state, with the net spin free. The atoms were held in that search, so it can miss a state that is lower only once they have moved. For the states that count it found none more than 0.03 eV lower.", "At a charge of −1 the defect was also relaxed from the structure and spin that it has in DD-RSH-CAM, which gave no clearly lower state that it holds tightly. Last, this hybrid relaxed the defect straight from each supplied structure. At −1 that gave the state that counts, whose gain on relaxing is from there.", "With r²SCAN+rVV10, VASP also relaxed the states that are stable or nearly so in a larger supercell, of 128 atoms whose images lie 16.6 Å apart, and corrected them likewise. That changed their energies by −0.09 eV at +2, +0.11 eV at +1, +0.37 eV at 0, −0.02 eV at −1 and +0.19 eV at −2. In that cell they and the perfect crystal were last relaxed with four k-points in place of one, which by itself changed their energies by up to 0.23 eV, except that a state with a trapped or a widely spread carrier kept one, and takes that change from a state without it. HSE06 wasn't run in that cell, and its energies at those charges are given the same changes. A still larger cell might move a level by up to as much again, either way. Any other charge takes the change of the nearest one that was repeated without a trapped carrier. Where its own hole is spread and not trapped, that state takes the change of the one without it.", "As the Fermi level rises through the gap, the defect's charge goes from +2 to +1, then 0, then −1. (+2/+1) lies 0.08 eV above the valence-band top and 1.33 eV below the conduction-band bottom. (+1/0) lies 0.56 eV above the valence-band top and 0.86 eV below the conduction-band bottom. (0/−1) lies 0.63 eV above the valence-band top and 0.78 eV below the conduction-band bottom.", "Counting from the valence-band top, the study from r²SCAN+rVV10's energies, in the same gap, has (+2/+1) at 0.19 eV; (+1/0) at 0.66 eV; (0/−1) at 0.79 eV.", "At a charge of 0, it has 4 P at 2.31 Å, where In had 4 P at 2.55 Å. At a charge of +1, with one unpaired electron and 43% of the atoms' spin on one Rh, it has 4 P at 2.30 Å, where In had 4 P at 2.55 Å. At a charge of −1, with three unpaired electrons and 52% of the atoms' spin on one Rh, it has 4 P at 2.37 Å, where In had 4 P at 2.55 Å. At a charge of +2, it has 4 P at 2.29 Å, where In had 4 P at 2.55 Å.", "The defect's own relaxation in HSE06 gained 0.00 eV at +2, 0.00 eV at +1, 0.01 eV at 0, 0.01 eV at −1, 0.02 eV at −2, 0.01 eV at −3 and 0.01 eV at −4.", "At a charge of +1 the defect can capture an electron from the conduction-band bottom, which frees 0.86 eV. The atoms then move, by 3.5 amu^½ Å in mass-weighted distance, and give 0.27 eV to phonons. Of that relaxation, 0.04 eV is the correction for the cell's size, mostly for the ions' polarisation beyond it. The motion and its forces are only those within the cell. By the forces that set off that motion, the phonons' mean energy is 24 meV. Any error in HSE06's gap passes into these energies. This isn't the light of a transition within Rh's own d or f shells, which wasn't calculated. This hybrid's light, as it's calculated here, wasn't checked against measurement. In r²SCAN+rVV10 a larger supercell with four k-points makes the relaxation energy 78% lower. With those four the defect's level is a partly filled band, which can hide a real Jahn–Teller distortion, so that cell's value may itself be too low. Neither cell's value is known to be right. This capture's own is the first cell's, so it and the distance, Huang–Rhys factor, barrier and emission that go with it can't be trusted. The zero-phonon line doesn't depend on it.", "Where Rh has a partly filled d or f shell, its levels are less sure, since its starting structures and spins come mostly from semilocal functionals, and a hybrid too can misplace such a shell. That near the valence-band top, and at so high a charge, (+2/+1) may not lie in the gap at all, given the error of the correction for the cell's size.", "The charge 0 is stable by only 0.03 eV, which is within this method's error, so it may not be stable at all."], "on DD-RSH-CAM": ["Our DFT code then relaxed the perfect cell and twelve of the defect's structures in DD-RSH-CAM, on the same lattice but without dispersion forces. The perfect cell's atoms hardly moved. The valence-band top is the perfect cell's highest level, moved by DD-RSH-CAM's step from its k-point to the true top, and the gap of 1.5 eV is DD-RSH-CAM's by our DFT code. DD-RSH-CAM's share of exact exchange falls from 100% at short range to 10% at long range, which is the inverse of the crystal's electronic permittivity, and is half way between at 0.4 Å.", "At each structure's end our DFT code searched for a lower electronic state, with the net spin free. The atoms were held in that search, so it can miss a state that is lower only once they have moved. For the states that count it found none more than 0.03 eV lower.", "Last, this hybrid relaxed the defect straight from each supplied structure. At −1 that gave no clearly lower state that is counted.", "With r²SCAN+rVV10, VASP also relaxed the states that are stable or nearly so in a larger supercell, of 128 atoms whose images lie 16.6 Å apart, and corrected them likewise. That changed their energies by −0.09 eV at +2, +0.11 eV at +1, +0.37 eV at 0, −0.02 eV at −1 and +0.19 eV at −2. In that cell they and the perfect crystal were last relaxed with four k-points in place of one, which by itself changed their energies by up to 0.23 eV, except that a state with a trapped or a widely spread carrier kept one, and takes that change from a state without it. DD-RSH-CAM wasn't run in that cell, and its energies at those charges are given the same changes. A still larger cell might move a level by up to as much again, either way. Any other charge takes the change of the nearest one that was repeated without a trapped carrier. Where its own hole is spread and not trapped, that state takes the change of the one without it.", "As the Fermi level rises through the gap, the defect's charge goes from +2 to +1, then −1. (+2/+1) lies 0.11 eV above the valence-band top and 1.35 eV below the conduction-band bottom. (+1/−1) lies 0.55 eV above the valence-band top and 0.90 eV below the conduction-band bottom. It takes more than one electron at once, but there the charge 0 lies 0.06 eV higher, so near that a negative U isn't shown.", "Counting from the valence-band top, the study from r²SCAN+rVV10's energies, in HSE06's gap of 1.4 eV, has (+2/+1) at 0.19 eV; (+1/0) at 0.66 eV; (0/−1) at 0.79 eV. That puts (+2/+1) 1.22 eV, (+1/0) 0.75 eV and (0/−1) 0.62 eV below HSE06's conduction-band bottom.", "At a charge of +1, with one unpaired electron and 51% of the atoms' spin on one Rh, it has 4 P at 2.30 Å, where In had 4 P at 2.55 Å. At a charge of −1, with three unpaired electrons and 59% of the atoms' spin on one Rh, it has 4 P at 2.39 Å, where In had 4 P at 2.55 Å. At a charge of +2, it has 4 P at 2.28 Å, where In had 4 P at 2.55 Å.", "The defect's own relaxation in DD-RSH-CAM gained 0.01 eV at +2, 0.00 eV at +1, 0.01 eV at 0, 0.05 eV at −1, 0.05 eV at −2, 0.01 eV at −3 and 0.01 eV at −4.", "The following capture's numbers are only for information, and aren't settled, since one of its two states isn't counted as stable. At a charge of +1 the defect can capture an electron from the conduction-band bottom, which frees 0.84 eV. The atoms then move, by 3.8 amu^½ Å in mass-weighted distance, and give 0.29 eV to phonons, so the emission peaks at 0.56 eV. Of that relaxation, 0.04 eV is the correction for the cell's size, mostly for the ions' polarisation beyond it. The motion and its forces are only those within the cell. By the forces that set off that motion, the phonons' mean energy is 23 meV, and so the Huang–Rhys factor is 12. That makes the band 0.19 eV wide at half its height in the cold, and 0.30 eV at 300 K. The two states' parabolas cross 0.27 eV up, which is the classical barrier to capture without light. Any error in DD-RSH-CAM's gap passes into these energies. This capture is at the level (+1/0), 0.61 eV above the valence-band top and 0.84 eV below the conduction-band bottom. That isn't among the levels above, since the state at a charge of 0 misses being stable by 0.06 eV where it comes nearest. In that state, it has 4 P at 2.30 Å, where In had 4 P at 2.55 Å.", "Where Rh has a partly filled d or f shell, its levels are less sure, since its starting structures and spins come mostly from semilocal functionals, and a hybrid too can misplace such a shell. That near the valence-band top, and at so high a charge, (+2/+1) may not lie in the gap at all, given the error of the correction for the cell's size."]}, "run_times": ["HSE06 single point, with a search for lower states, in our DFT code, 2 runs (54 atoms): 14 to 15 s each on one H200.", "HSE06 relaxation, with a search for lower states, in our DFT code, 13 runs (54 atoms): 17 to 36 s each on one H200.", "HSE06 band edges of the host in our DFT code (2 atoms): 5 s on 16 vCPUs (AMD EPYC).", "DD-RSH-CAM single point, with a search for lower states, in our DFT code, 2 runs (54 atoms): 22 to 24 s each on one H200.", "DD-RSH-CAM relaxation, with a search for lower states, in our DFT code, 12 runs (54 atoms): 15 to 45 s each on one H200.", "DD-RSH-CAM band edges of the host in our DFT code (2 atoms): 7 s on 16 vCPUs (AMD EPYC).", "HSE06 relaxation, with a search for lower states, in our DFT code (54 atoms): 22 s on one H100.", "DD-RSH-CAM relaxation, with a search for lower states, in our DFT code (54 atoms): 32 s on one H100.", "HSE06 single point of a reference in our DFT code, 2 runs (1 atoms): 16 to 24 s each on 8 vCPUs (AMD EPYC).", "r²SCAN+rVV10 single point, with a search for lower states, in our DFT code, 5 runs (54 atoms): 26 to 232 s each on 8 vCPUs (AMD EPYC, AMD EPYC 9755).", "r²SCAN+rVV10 single point of a reference in our DFT code, 2 runs (1 atoms): 3 s each on 8 vCPUs (AMD EPYC).", "G₀W₀ of the host in our DFT code (2 atoms): 6 s on 16 vCPUs (AMD EPYC).", "G₀W₀ of a doped supercell in our DFT code, 2 runs (54 atoms): 66 to 107 s each on 16 vCPUs (AMD EPYC)."]}